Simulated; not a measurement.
{"molecule": "AlH2Ph", "what": "The cross section and rate for the ionisation of dihydrido(phenyl)aluminium by electrons, with its polarisability, in the gas", "formula": "C6H7Al", "ligands": {"Ph": "phenyl"}, "about": "Each species is calculated as one molecule in vacuum, in its lowest form found. Molecules are chosen to fill series, and some have never been made.", "series": ["The ions of MH2Ph, in the gas", "The ions of AlPhX2, in the gas", "The ions of AlH2X, in the gas"], "method": {"structure": "The lowest form found of the neutral, a singlet, from starts that the learned potential OrbMol-v2 proposed. It was relaxed in ωB97X-D3(BJ), in PySCF.", "cross_section": "The binary-encounter-Bethe (BEB) model of Kim and Rudd (Phys. Rev. A 50, 3954), a formula with no fitted constant, on the binding and kinetic energies of Hartree–Fock orbitals from PySCF 2.15.1. Those are in def2-TZVP. The level with the largest share (100%) of the orbital that ωB97X-D3(BJ)'s ion lacks is moved to ωB97M-V's vertical ionisation energy, as is any that lies above that, and the others keep Hartree–Fock's energies, which are often too deep. The rates depend strongly on those levels, so they're rougher than the peak. It's the total over all the ions that a collision gives, but leaves out excitation followed by autoionisation. Orbitals of like energies are listed together. Atoms beyond Ne have that basis uncontracted, and SBKJC core potentials, after Huo and Kim (Chem. Phys. Lett. 319, 576). Ionisation from those cores is left out.", "on_G₀W₀'s_levels": "The same sum, on ωB97X-D3(BJ)'s orbitals in that basis, with their binding energies from PySCF's G₀W₀ (density-fitted, by analytic continuation), and with no level moved. Each estimates a band of the photoelectron spectrum, without spin–orbit coupling, though beyond about 20 eV a real band often breaks up into satellites. Levels that DFT puts deeper than 40 eV only keep DFT's energies, and are marked so. A level's make-up is Löwdin's, in the free atoms' orbitals.", "dipole_and_polarisability": "ωB97M-V without its VV10 term, in PySCF, with all electrons in x2c-TZVPPall and diffuse functions. The polarisability is the electronic part alone, from the dipole in small static fields."}, "checks_against_measurements": ["On 13 measured peak cross sections of main-group molecules (etchants, CO2 and halides of Si, Ga, Ge and Sn), BEB on Hartree–Fock's levels is off by a mean of 1.54 Å² (20.6%), and it misses the limits that were set beforehand (20% in values, 50% in their differences, and 85% of those with the right sign). Its mean signed error is -9.8%, and its largest is 3.71 Å². Its differences between related molecules are 38% off, and 10 of the 11 that are clearly not zero have the right sign. On those 13, BEB on G₀W₀'s levels is off by 22.7%, and misses the limits too. On 7 more (alcohols, oxides of nitrogen and C2H2), which are too few to judge, the two are off by 12.5% and 20.6%, or 16.1% and 19.5% with a rough value for SiMe4.", "The rates, and the cross sections away from the peak, aren't checked.", "On 240 measured photoelectron bands up to 20 eV, of 50 small closed-shell molecules with no metal (matched in order), G₀W₀ is off by a mean of 0.24 eV (1.6%) and at most 1.0 eV, which passes the limit of 3% that was set beforehand. On 58 measured first bands of closed shells, many with heavy atoms, G₀W₀ is off by a mean of 0.15 eV (1.3%) and at most 0.5 eV, which passes the limit of 3% that was set beforehand. Radicals' aren't checked.", "On 16 measured polarisabilities (of hydrides, halides, three metallocenes and OsO4), ωB97M-V is off by a mean of 0.31 Å³ (3.6%), which passes the limit of 6% that was set beforehand, as do its trends. It had no case like this one, so this counts as unchecked."], "vertical_ionisation_energy_eV": {"ωB97M-V": 9.23, "PBE0-D3(BJ)": 9.19, "r²SCAN-D4": 9.13, "B2GP-PLYP-D3(BJ)": 9.28, "CCSD(T)": 9.37}, "Hartree–Fock_orbitals_[binding_eV,kinetic_eV,electrons]": [[9.2, 27.1, 4, "moved to the ionisation energy"], [11.3, 31.1, 2], [11.6, 13.0, 2], [13.3, 37.3, 2], [13.6, 23.3, 2], [14.2, 23.6, 2], [15.7, 24.0, 2], [15.9, 32.2, 2], [16.8, 39.2, 2], [17.1, 33.5, 2], [19.0, 25.1, 2], [22.2, 38.7, 4], [27.4, 42.0, 4], [31.2, 39.0, 2], [305.7, 435.9, 12]], "BEB_cross_section_Å²": {"10 eV": 0.27, "12 eV": 1.12, "15 eV": 3.03, "20 eV": 6.64, "30 eV": 11.7, "50 eV": 15.6, "70 eV": 16.3, "100 eV": 15.6, "200 eV": 12.1, "500 eV": 6.96, "1000 eV": 4.19}, "its_peak": {"eV": 69, "Å²": 16.3}, "BEB_rate_coefficient_for_Maxwellian_electrons_m³_per_s": {"kT = 2 eV": {"value": 5.7e-16, "with_the_methods'_highest_and_lowest_ionisation_energies": [5.4e-16, 6e-16]}, "kT = 3 eV": {"value": 4.2e-15, "with_the_methods'_highest_and_lowest_ionisation_energies": [4e-15, 4.3e-15]}, "kT = 5 eV": {"value": 2.5e-14, "with_the_methods'_highest_and_lowest_ionisation_energies": [2.4e-14, 2.5e-14]}, "kT = 10 eV": {"value": 1.2e-13, "with_the_methods'_highest_and_lowest_ionisation_energies": [1.2e-13, 1.2e-13]}}, "on_G₀W₀'s_levels": {"G₀W₀_levels_[binding_eV,kinetic_eV,electrons,make-up]": [[9.3, 29.2, 4, "97% C 2p"], [10.4, 32.3, 2, "60% C 2p, 20% H 1s"], [11.3, 13.4, 2, "66% H 1s, 30% Al 3p"], [12.2, 38.0, 2, "69% C 2p, 29% H 1s"], [12.6, 24.8, 2, "95% C 2p"], [13.2, 27.2, 2, "43% C 2p, 38% H 1s"], [14.5, 21.3, 2, "45% C 2p, 30% H 1s"], [14.5, 33.1, 2, "72% C 2p, 25% H 1s"], [15.0, 39.4, 2, "95% C 2p"], [15.5, 34.2, 2, "39% C 2p, 38% H 1s"], [17.2, 25.2, 2, "62% C 2p, 25% H 1s"], [19.5, 39.3, 4, "52% C 2p, 30% C 2s"], [23.4, 42.8, 4, "60% C 2s, 28% C 2p"], [26.3, 39.6, 2, "71% C 2s"], [279.7, 435.4, 12, "99% C 1s", "DFT's"]], "BEB_cross_section_Å²": {"10 eV": 0.225, "12 eV": 1.22, "15 eV": 3.52, "20 eV": 7.74, "30 eV": 13.4, "50 eV": 17.6, "70 eV": 18.1, "100 eV": 17.3, "200 eV": 13.3, "500 eV": 7.63, "1000 eV": 4.58}, "its_peak": {"eV": 67, "Å²": 18.1}, "BEB_rate_coefficient_for_Maxwellian_electrons_m³_per_s": {"kT = 2 eV": 6.3e-16, "kT = 3 eV": 4.8e-15, "kT = 5 eV": 2.9e-14, "kT = 10 eV": 1.4e-13}, "agreement": "Its first level, at 9.29 eV, is 1% above ωB97M-V's vertical ionisation energy. Its peak is 12% above that on Hartree–Fock's levels, and its rate at kT = 3 eV is 14% above theirs."}, "in_ωB97M-V": {"dipole_moment_D": 1.0, "mean_polarisability_Å³": 14.8}, "atoms_in_ωB97X-D3(BJ)_Å": "Al 0.000 0.000 0.000; H 0.558 -0.351 -1.445; H -1.559 0.107 0.279; C 2.639 0.221 1.246; C 3.543 0.441 2.288; C 3.068 0.750 3.565; C 1.693 0.838 3.797; C 0.797 0.618 2.749; C 1.248 0.305 1.451; H 3.028 -0.022 0.251; H 4.619 0.372 2.106; H 3.773 0.922 4.384; H 1.321 1.080 4.797; H -0.278 0.691 2.947", "run_times": ["ωB97X-D3(BJ) relaxations of a neutral species, with its vibrations, and its single points in four functionals and with spin–orbit coupling, and its ions at that structure, its Hartree–Fock orbitals and its dipole in small fields, in PySCF (14 atoms): 388 s on 8 vCPUs (Intel Xeon).", "ωB97X-D3(BJ) single points of a neutral and its cation, with the neutral's Hartree–Fock orbitals and G0W0 levels, in PySCF (14 atoms): 93 s on 4 vCPUs (Intel Xeon)."]}